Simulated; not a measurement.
{"formula": "LaPt2", "space_group": "P6/mmm", "property": "relaxed structure and formation energy", "method": {"name": "r²SCAN", "program": "our DFT code", "known_error": "On alloys and other crystals with few anions or none in our tests, it missed measured formation enthalpies by 0.05 eV per atom and volumes by 1.5% on average. Its competing phases and elements may have used any of our builds. Put on one zero, their energies agreed within 0.13 meV per atom in nine of ten, but about one magnetic run in fifty ended in another state."}, "notes": ["A learned potential took the relaxation's first steps, and DFT finished it. No distortion of lower symmetry was looked for, except any that an order of spins or orbitals brings, so the crystal may be unstable against one.", "The values with spin–orbit coupling rest on a further run, with no atom moved and the spins started along c. All the others leave it out. In our tests on six compounds, our DFT code and VASP differed by 0.01 eV per atom on average in the coupling's effect on the formation energy.", "The hull is built from a list of measured and predicted phases of these elements, in the same method. Most of those were relaxed by a learned potential and then loosely by DFT, which in a few left the potential's cell as it was.", "In our tests the cohesive energies of 22 transition metals missed by 0.4 eV per atom on average, and a compound carries its elements' errors in proportion.", "The states at the Fermi level are averaged over about 0.1 eV.", "The formation energy is relative to double hcp La and fcc Pt."], "caution": "Some of these results are doubtful; see the notes after them.", "structure": {"cell": {"a": 4.479, "c": 3.97}, "sites": [["La", "1a", 0, 0, 0], ["Pt", "2d", "1/3", "2/3", 0.5]], "relaxed_in": "r²SCAN", "before_relaxation": {"source": "a calculated one from the Alexandria database", "space_group": "P6/mmm", "cell": {"a": 4.515, "c": 3.942}, "sites": [["La", "1a", 0, 0, 0], ["Pt", "2d", "1/3", "2/3", 0.5]]}}, "values": {"formation_energy_eV_per_atom": -1.088, "energy_above_hull_meV_per_atom": 80, "cohesive_energy_eV_per_atom": 6.18, "band_gap_eV": 0.0, "states_at_fermi_level_per_eV_per_atom": 1.06, "unenhanced_sommerfeld_coefficient_mJ_per_K2_per_mol_of_atoms": 2.5, "density_g_per_cm3": 12.74, "volume_Å3_per_atom": 22.99, "magnetic_order": "ferromagnetic", "kind_of_order_is_decided_in_this_method": false, "net_moment_μB_per_formula_unit": 0.3, "formation_energy_with_spin_orbit_eV_per_atom": -1.059, "band_gap_with_spin_orbit_eV": 0.0, "dimensions_of_bonding": 3, "is_polar": false, "nearest_neighbours_Å": {"Pt–Pt": 2.59, "La–Pt": 3.26}, "neighbours": {"La": "12 Pt at 3.26 Å and 2 La at 3.97 Å", "Pt": "3 Pt at 2.59 Å and 6 La at 3.26 Å"}, "lowest_mixture_of_other_formulas": [{"formula": "La7Pt16", "space_group": "I-42m", "share_of_atoms": 0.767, "formation_energy_eV_per_atom": -1.148, "structure_is_by_analogy": true}, {"formula": "La3Pt4", "space_group": "R-3", "share_of_atoms": 0.233, "formation_energy_eV_per_atom": -1.23, "structure_is_from": "the Materials Project"}], "energy_above_that_mixture_meV_per_atom": 80}, "measured": ["Measured on LaPt2 (Fd-3m): Sommerfeld coefficient 0.39 mJ/(K²·mol of atoms) (low-temperature heat capacity).", "Measured on LaPt2 (Fd-3m): band gap 0 eV (a metal, no gap).", "Measured on LaPt2 (Fd-3m): volume 19.43 Å³/atom (diffraction).", "Measured on LaPt2 (Fd-3m): volume 19.58 Å³/atom (diffraction)."], "notes_on_the_results": {"notes": ["Another structure of this formula, a measured one (COD 1523578) in space group Fd-3m, lies 70 meV per atom below the crystal. That structure has a formation energy of −1.157 eV per atom and 19.9 Å³ per atom, and is listed with 6 atoms in its primitive cell. On its own mesh of k-points, that structure's gap is zero in r²SCAN.", "The magnetic order is undecided, since the lowest states are too close to rank with confidence. DFT often gives a metal weak moments that the real one lacks, so this one's may not be real.", "Its states at the Fermi level have no value with spin–orbit coupling, since the ground state and the further runs with it and without it don't all have the same net moment, which may or may not be the coupling's doing.", "The moments vanish in a run with spin–orbit coupling, so the magnetic order that is given may exist only without it."]}, "run_times": {"relaxation_and_ground_state": ["The learned potential PET-MAD, first guess at the structure, which DFT may not use (3 atoms): 15 s on 4 vCPUs (Intel Xeon).", "Our DFT code, r²SCAN single point, 9 runs: from 7 s (3 atoms, 150 k-points, spin-polarised) to 24 s (6 atoms, 500 k-points, spin-polarised, light settings) on 4 vCPUs (Intel Xeon), summing to 2.1 min.", "Our DFT code, r²SCAN relaxation (3 atoms, 810 k-points, 8 steps): 13 s on 4 vCPUs (Intel Xeon).", "Our DFT code, r²SCAN relaxation, 2 runs (3 atoms, 3,825 k-points, 5 steps): 7 s and 12 s (spin-polarised) on 16 vCPUs (Intel Xeon).", "Our DFT code, r²SCAN single point with band energies (3 atoms, 3,825 k-points, bands at 263 k-points, spin-polarised): 43 s on 4 vCPUs (Intel Xeon).", "Our DFT code, r²SCAN single point with density of states (3 atoms, 2,535 k-points, spin-polarised): 19 s on 4 vCPUs (Intel Xeon).", "Our DFT code, r²SCAN+SOC single point with density of states, 2 runs (3 atoms, 2,535 k-points): 25 to 27 s each on 16 vCPUs (Intel Xeon).", "Our DFT code, r²SCAN+SOC single point with density of states (3 atoms, 2,535 k-points): 3.0 min on 16 vCPUs (Intel Xeon).", "Together these used 82 vCPU-minutes."]}}